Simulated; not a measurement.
{"formula": "Rb3Ac2InO6", "space_group": "C2/m", "property": "refractive index and optical absorption", "method": {"name": "r²SCAN by independent particles, moved to HSE06's gap, without excitons, local fields, phonons or spin–orbit coupling", "program": "dft", "known_error": "In our tests on 54 crystals with direct gaps over 1.2 eV, it missed the refractive index measured below the gap by 3% on average, while Abbe numbers were about a quarter too high, and absorption near the edge was often only half the measured."}, "notes": ["The onsets share the error of HSE06's gap. In our tests on 31 oxides and halides of Zn, Cd, Ga, In, Ge, Sn or Sb, HSE06's gap was nearly always narrower than the measured one, by 0.55 eV on average.", "The remaining notes are on the crystal's structure and ground state.", "The gap in r²SCAN is typically 20 to 30% too narrow, by our tests.", "With spin–orbit coupling a gap in r²SCAN is usually too narrow, so it needn't be nearer the real one than the gap without."], "caution": "Some of these results are doubtful; see the notes after them.", "values": {"refractive_index_at_long_wavelengths": 1.86, "electronic_permittivity": 3.48, "refractive_index_at_589_nm": 1.9, "refractive_index_at_589_nm_by_polarisation": {"perpendicular to the ab plane": 1.85, "along a": 1.93, "along b": 1.93}, "birefringence_at_long_wavelengths": 0.066, "birefringence_at_589_nm": 0.074, "abbe_number": 31, "onset_of_direct_absorption_at_1_per_μm_eV": 4.13, "onset_above_band_gap_eV": 0.55, "onset_of_direct_absorption_at_10_per_μm_eV": 4.91, "direct_absorption_at_589_nm_per_μm": 0, "efficiency_of_an_ideal_solar_cell_0.5_μm_thick_by_direct_absorption_percent": 0.0}, "structure": {"cell": {"a": 6.385, "b": 11.061, "c": 6.898, "beta": 107.76}, "sites": [["Rb", "2a", 0, 0, 0], ["Rb", "4g", 0, 0.3408, 0], ["In", "2d", 0, 0.5, 0.5], ["Ac", "4h", 0, 0.167, 0.5], ["O", "4i", 0.2548, 0, 0.6843], ["O", "8j", 0.2133, 0.3478, 0.6844]], "relaxed_in": "r²SCAN", "starting_structure": "a calculated one from the Alexandria database"}, "ground_state": {"method": "r²SCAN", "program": "dft", "energy_above_hull_meV_per_atom": 65, "magnetic_order": "none"}, "notes_on_the_results": {"notes": ["Every transition is moved up by 0.89 eV, which makes the least direct gap 3.66 eV, as in HSE06. The band gap in HSE06 is 3.58 eV, and without phonons nothing is absorbed between the two.", "The transition across r²SCAN's least direct gap, at Γ, is forbidden or nearly so: its Kane energy 2|p|²/m is under 0.01 eV. The first transition at that point whose mean Kane energy is 1 eV or more lies 0.45 eV higher.", "Direct absorption that is under 1 per μm, but can still matter in a thick piece, begins at the least direct gap of 3.66 eV.", "Some polarisation reaches 1 per μm at 4.10 eV, and at 4.26 eV all of them do, a spread of 0.16 eV. The first polarisation lies along a and the last perpendicular to the ab plane, 89° apart.", "Up to 11 eV, the mean ε₂, smoothed by 0.1 eV, has peaks of 1.7 at 5.4 eV, 4.2 at 8.5 eV and 3.8 at 9.5 eV.", "Spin–orbit coupling, which is left out, narrows the least direct gap by 0.21 eV, and may move the onsets by as much."]}, "run_times": {"this_property": ["HSE06 single point with band energies (12 atoms, 36 k-points, bands at 6 k-points): 34 s on 16 vCPUs (Intel Xeon).", "r²SCAN single point with independent-particle optics, 2 runs (12 atoms, 80 k-points): 30 s (1 k-point for the optics, 46 empty bands) and 9.4 min (70 empty bands, k·p interpolation between the k-points) on 4 vCPUs (Intel Xeon).", "Together these used 49 vCPU-minutes."]}}